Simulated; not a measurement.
{"material": "amorphous Si₆₄B₂₄Ca₁₂ oxynitride with 33% N", "family": "silicate glasses and oxynitrides", "design": {"base": "Si", "second": "B", "second_percent": 24, "third": "Ca", "third_percent": 12, "fourth": null, "fourth_percent": 0, "nitrogen": 33}, "nominal_atomic_percent": {"B": 9.56, "Ca": 4.78, "N": 19.86, "O": 40.31, "Si": 25.49}, "method": "One cell of this glass, which learned potentials quenched from the melt and DFT then relaxed. One cell's values scatter about the glass's. Springs kept the hot anions from pairing. So fast a quench leaves more disorder than a real glass has, and the composition may really crystallise or unmix. VASP then calculated the cells in r²SCAN+rVV10 at one k-point, without spin. A cell counts as relaxed if no force is over 0.15 eV/Å. A learned potential proposes how the ions follow a strain or a field, and directions in which it slides are pinned. That can leave one cell's modulus a fifth too high. The moduli are Voigt's averages, an upper bound. Neighbours are counted within 1.32 times the cation's usual distance to its three nearest anions, and their means are over the cations. The mean bond length averages each kind of bond's median. The formation energy is from the elements' crystals and molecules, whose runs had their own cutoff and k-meshes, with no correction. The electrons' responses are plain r²SCAN's. The spectrum is of independent electrons on a finer mesh, with the empty bands raised by HSE06's shift. Tauc's line is fitted where α is 30,000 to 200,000 per cm, and no gap is given where it ends well below the cells' lowest transitions. The index is at 633 nm, from ε∞ in a finite field, with that spectrum's dispersion.", "check_against_measurements": {"summary": "Against measurements on dense films and bulk glasses of oxides and oxynitrides, this method's mean error, and its root-mean-square error in a change, were: density 1% low and 5% (45 cases); Young's modulus 18% low and 21% (29 cases); index 1% high and 3% (34 cases); dielectric constant κ 3% low and 37% (76 cases); Tauc gap 13% low and 23% (31 cases, and 1 with no value). Over amorphous materials of all sorts, they were 1% high and 2% for 50 bond lengths, and 1% high and 13% for 53 coordination numbers. No formation energy or thermal conductivity was compared.", "properties": {"density": {"bar": "met", "least_change_taken_as_resolved": "12%"}, "Young's modulus": {"bar": "missed, with an error in a change of 21% (23% among films), against a bar of 11% and 64% for predicting no change", "least_change_taken_as_resolved": "26%"}, "refractive index": {"bar": "missed, with an error in a change of 4.1% among films, against a bar of 3.5% and 19% for predicting no change", "least_change_taken_as_resolved": "7%"}, "dielectric constant κ": {"bar": "missed, with an error in a change of 37% (45% among films), against a bar of 15% and 90% for predicting no change", "least_change_taken_as_resolved": "57%"}, "Tauc gap": {"bar": "missed, with an error in a change of 23%, against a bar of 9% and 39% for predicting no change", "least_change_taken_as_resolved": "26%"}, "mean bond length": {"bar": "missed, with an error in a change of 2.7% among films, against a bar of 2% and 22% for predicting no change", "least_change_taken_as_resolved": "4%"}, "mean coordination number": {"bar": "missed, with an error in a change of 13% (15% among films), against a bar of 10% and 69% for predicting no change", "least_change_taken_as_resolved": "17%"}}}, "caution": "Some of these results are doubtful; see the notes after them.", "atoms_in_the_cell": {"B": 9, "Ca": 5, "N": 19, "O": 40, "Si": 25}, "density_g_per_cm3": 2.412, "youngs_modulus_gpa": 80.778, "mean_coordination": 4.0, "mean_bond_length_angstrom": 1.772, "formation_energy_ev_per_atom": -2.236, "static_dielectric_constant": 6.018, "refractive_index": 1.646, "tauc_gap_ev": 5.342, "bulk_modulus_gpa": 62.589, "shear_modulus_gpa": 31.434, "electronic_dielectric_constant": 2.658, "hse06_gap_between_levels_at_gamma_ev": 4.509, "failures": [], "structure_from_the_learned_potential": {"cubic_cell_side_angstrom": 10.961, "positions_angstrom": {"B": [[8.242, 0.177, 6.871], [0.715, 4.929, 0.097], [0.76, 2.729, 10.076], [6.335, 4.099, 6.061], [9.419, 2.142, 9.917], [1.151, 6.841, 1.556], [1.03, 2.871, 5.794], [10.94, 9.65, 4.628], [5.429, 5.177, 1.161]], "Ca": [[7.793, 3.407, 0.555], [9.445, 1.279, 2.286], [9.532, 3.564, 7.515], [6.936, 5.921, 8.391], [4.126, 7.878, 2.484]], "N": [[9.292, 3.722, 2.871], [9.527, 0.041, 7.608], [8.445, 6.143, 3.876], [7.891, 9.98, 6.03], [7.716, 7.094, 6.05], [3.16, 9.053, 8.217], [6.747, 4.045, 4.616], [1.886, 8.066, 1.665], [10.296, 4.844, 0.618], [3.417, 0.458, 9.893], [3.47, 2.219, 1.333], [0.228, 2.048, 6.383], [5.508, 7.607, 9.051], [5.193, 6.425, 0.851], [3.859, 4.278, 3.496], [6.993, 3.82, 7.264], [8.235, 2.49, 9.252], [0.134, 6.455, 2.552], [5.703, 3.961, 1.566]], "O": [[5.172, 8.89, 0.518], [1.267, 4.004, 10.236], [9.798, 5.959, 7.353], [5.049, 4.738, 6.01], [7.957, 5.482, 10.337], [3.268, 7.305, 10.316], [1.268, 0.139, 8.045], [5.382, 10.383, 8.354], [2.091, 6.214, 4.257], [7.217, 8.644, 3.83], [5.237, 1.941, 3.399], [9.503, 9.61, 9.991], [9.056, 7.5, 0.766], [10.27, 6.703, 9.718], [1.526, 9.264, 10.056], [9.696, 9.819, 3.993], [5.548, 1.97, 8.779], [7.84, 9.736, 1.047], [5.62, 6.516, 4.014], [1.795, 3.765, 5.287], [1.291, 1.663, 10.677], [0.882, 8.725, 4.18], [7.321, 1.626, 1.751], [6.08, 0.254, 10.683], [9.234, 4.507, 5.493], [1.073, 4.082, 2.834], [10.655, 6.849, 5.268], [1.489, 5.953, 0.541], [5.677, 10.555, 2.292], [10.495, 8.504, 7.778], [7.934, 8.716, 8.233], [10.62, 9.667, 1.219], [9.555, 1.786, 0.232], [10.644, 2.56, 9.236], [7.589, 0.397, 3.849], [7.402, 1.199, 7.008], [2.111, 10.762, 1.224], [5.624, 8.569, 6.642], [0.374, 10.476, 5.623], [1.408, 6.889, 8.371]], "Si": [[8.337, 4.44, 4.052], [7.013, 2.39, 8.149], [9.239, 9.083, 0.527], [0.111, 0.447, 6.934], [9.22, 6.18, 5.645], [4.894, 8.846, 8.095], [2.228, 4.597, 3.876], [7.257, 8.59, 6.748], [6.246, 10.085, 0.843], [2.335, 7.921, 9.206], [9.304, 6.113, 10.886], [10.549, 4.76, 2.344], [8.091, 9.923, 4.379], [10.738, 6.964, 8.221], [6.395, 0.981, 2.844], [9.373, 9.487, 8.419], [2.391, 10.413, 8.975], [2.687, 1.16, 0.423], [0.684, 7.109, 4.022], [4.888, 7.489, 10.575], [4.487, 3.001, 2.33], [5.237, 4.892, 4.373], [5.085, 0.574, 9.448], [1.283, 9.415, 0.932], [7.171, 7.081, 4.354]]}}, "structure_relaxed_by_dft": {"cubic_cell_side_angstrom": 10.948, "positions_angstrom": {"B": [[8.231, 0.178, 6.866], [0.709, 4.934, 0.088], [0.752, 2.72, 10.052], [6.317, 4.112, 6.048], [9.39, 2.142, 9.899], [1.158, 6.843, 1.561], [1.024, 2.86, 5.793], [10.908, 9.655, 4.606], [5.442, 5.195, 1.193]], "Ca": [[7.79, 3.408, 0.561], [9.423, 1.264, 2.275], [9.496, 3.557, 7.503], [6.976, 5.916, 8.396], [4.173, 7.959, 2.489]], "N": [[9.283, 3.702, 2.858], [9.511, 0.033, 7.612], [8.442, 6.123, 3.86], [7.87, 9.967, 6.024], [7.711, 7.086, 6.021], [3.163, 9.004, 8.215], [6.728, 4.041, 4.601], [1.907, 8.06, 1.679], [10.277, 4.849, 0.611], [3.428, 0.431, 9.87], [3.483, 2.231, 1.289], [0.205, 2.052, 6.392], [5.525, 7.569, 9.047], [5.227, 6.461, 0.915], [3.845, 4.267, 3.485], [6.979, 3.835, 7.252], [8.202, 2.51, 9.248], [0.139, 6.447, 2.552], [5.717, 3.981, 1.615]], "O": [[5.195, 8.9, 0.489], [1.265, 3.991, 10.238], [9.768, 5.951, 7.35], [5.04, 4.776, 5.99], [7.906, 5.488, 10.375], [3.292, 7.276, 10.322], [1.268, 0.105, 8.031], [5.404, 10.333, 8.357], [2.082, 6.201, 4.266], [7.203, 8.638, 3.811], [5.204, 1.944, 3.393], [9.499, 9.573, 9.989], [9.032, 7.496, 0.796], [10.205, 6.71, 9.709], [1.533, 9.231, 10.057], [9.664, 9.837, 3.962], [5.528, 1.956, 8.732], [7.85, 9.757, 1.06], [5.62, 6.509, 3.98], [1.789, 3.761, 5.288], [1.292, 1.64, 10.626], [0.85, 8.719, 4.159], [7.303, 1.635, 1.756], [6.09, 0.291, 10.668], [9.217, 4.487, 5.482], [1.075, 4.066, 2.829], [10.652, 6.826, 5.275], [1.477, 5.967, 0.525], [5.668, 10.549, 2.285], [10.506, 8.488, 7.774], [7.939, 8.682, 8.218], [10.626, 9.65, 1.227], [9.537, 1.792, 0.232], [10.616, 2.567, 9.216], [7.556, 0.412, 3.86], [7.407, 1.218, 6.983], [2.117, 10.758, 1.214], [5.612, 8.532, 6.63], [0.345, 10.488, 5.598], [1.4, 6.833, 8.404]], "Si": [[8.326, 4.418, 4.036], [6.995, 2.398, 8.124], [9.239, 9.074, 0.545], [0.103, 0.444, 6.935], [9.208, 6.163, 5.632], [4.896, 8.801, 8.093], [2.22, 4.588, 3.877], [7.248, 8.569, 6.735], [6.255, 10.099, 0.832], [2.345, 7.876, 9.213], [9.274, 6.11, 10.897], [10.54, 4.748, 2.34], [8.067, 9.92, 4.374], [10.723, 6.945, 8.222], [6.373, 0.993, 2.85], [9.374, 9.467, 8.412], [2.396, 10.374, 8.957], [2.691, 1.158, 0.396], [0.679, 7.1, 4.017], [4.911, 7.466, 10.578], [4.476, 3.012, 2.31], [5.222, 4.888, 4.345], [5.087, 0.561, 9.421], [1.303, 9.4, 0.939], [7.169, 7.069, 4.323]]}}, "notes_on_the_results": {"known_limit": "Over the 6 cells of amorphous Si₆₄B₂₄Ca₁₂ oxynitride with 33% N, 12 of the 58 B atoms have only two neighbours. The learned potential's fast quench often leaves such atoms, so boron's coordination here, and the properties that depend on it, needn't be a real glass's."}, "run_times": ["melt and quench on the learned potential PET-MAD-S 1.6 (with VASP's single points, to correct its pressure), 6 runs (98 to 103 atoms): 3,402 to 5,025 s each on 4 vCPUs (Intel Xeon).", "r²SCAN+rVV10 relaxation in VASP, 6 runs (98 to 103 atoms): 235 to 586 s each on 16 vCPUs (AMD EPYC, Intel Xeon).", "r²SCAN response to a field in VASP, 4 runs (98 to 101 atoms): 645 to 1,415 s each on 16 vCPUs (AMD EPYC, Intel Xeon).", "r²SCAN response to a field in VASP (again, by damped steps, as the Born charges had missed their sum rule) (100 atoms): 1,107 s on 16 vCPUs (AMD EPYC).", "r²SCAN+rVV10 force constants in VASP, 4 runs (98 to 101 atoms): 342 to 637 s each on 16 vCPUs (AMD EPYC, Intel Xeon).", "r²SCAN+rVV10 elastic constants in VASP, 6 runs (98 to 103 atoms): 366 to 1,082 s each on 16 vCPUs (AMD EPYC, Intel Xeon).", "HSE06 levels in VASP, 4 runs (98 to 101 atoms): 55 to 154 s each on 16 vCPUs (AMD EPYC).", "r²SCAN optical spectrum in VASP, 4 runs (98 to 101 atoms): 288 to 337 s each on 16 vCPUs (AMD EPYC, Intel Xeon)."]}